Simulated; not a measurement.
{"material": "amorphous SiO₂/largely crystalline HfO₂ with an oxide layer of 75% Rb and 25% Ga", "family": "dipole layers between amorphous silica and largely crystalline hafnia", "design": {"dopant": "Ga", "codopant": "Rb", "share": 75}, "added_cations_1e14_per_cm2": {"Ga": 1.81, "Rb": 5.44}, "method": "Learned potentials made this structure. NEP89 quenched the two films, and PET-MAD relaxed them, and then, with every mass set to 25 u, melted the middle of the stack at 5000 K, held it at 3200 K for 4.5 ps, cooled it to 1400 K in 9 ps and then to 100 K, and relaxed it. r²SCAN at 500 eV (PAW, Γ point, dipole correction) then relaxed it for up to 12 steps, towards 0.12 eV/Å. Atoms tagged 0 stayed where the potentials put them, and those tagged 2 moved as one body. The undoped stacks' and crystalline oxides' values were calculated beforehand in the DFT code, with the same PAW files. A threshold shift is the vacuum step of a blank, which is the same stack with a layer of HfO₂, less this stack's.", "check_against_measurements": "This method missed its check: for six elements, differences between mean shifts were 0.32 V off, where 0.25 was allowed and predicting no change gives 0.44. That supports a large change's direction, and not its size. The other quantities are unchecked. No measured shift was compared for Ga. No measured shift was compared for Rb.", "limits": "There is no silicon channel, gate metal or fixed charge, and the layer was put at the interface by hand. The potentials have no explicit long-range electrostatics. PET-MAD's energies favour large dipoles more than r²SCAN's do, so it probably exaggerates differences between layers. The slab's free faces can set its gap. The melt's height is fixed by an assumed volume for each oxide, which the added thickness mostly repeats.", "note": "This is one small glass. Its step scatters from glass to glass by 0.6 to 1.2 V, depending on the layer, so only the mean of many is a prediction. A state's shares are as the DFT code divides it among the atoms, and another division would give other shares.", "zero_of_the_shifts": "The blank only adds HfO₂ to HfO₂, which should shift nothing, yet its vacuum step lies 0.26 ± 0.05 V from that of the stack with no layer, for an unknown cause. So the zero of these shifts is unsure by about that much, and those from the blank were mostly more negative than the measured ones.", "threshold_shift_of_all_cells_V": {"mean": -1.394, "standard_error": 0.114, "cells": 125, "mean_from_the_stack_with_no_layer": -1.127}, "r2SCAN": {"vacuum_step_hafnia_less_silica_eV": -0.113, "slab_gap_eV": 3.875, "highest_filled_state_shares": {"O": 0.94, "Si": 0.03, "Hf": 0.0, "Rb": 0.02, "Ga": 0.01}, "lowest_empty_state_shares": {"O": 0.65, "Si": 0.3, "Hf": 0.01, "Rb": 0.03, "Ga": 0.01}, "threshold_shift_V": -1.304, "largest_force_left_eV_per_angstrom": 0.082, "dopants": {"Ga": {"effective_coordination_number": 3.98, "oxygen_bond_angstrom": 1.867, "share_of_its_oxygens_on_Si": 0.75, "share_of_its_oxygens_on_Hf": 0.38}, "Rb": {"effective_coordination_number": 6.07, "oxygen_bond_angstrom": 2.97, "share_of_its_oxygens_on_Si": 0.86, "share_of_its_oxygens_on_Hf": 0.25}}, "Si_O_Si_bridges": 41, "oxygens_on_one_Si": 14, "O_O_bonds": 0}, "structure_from_the_learned_potentials": {"cell_angstrom": [10.5, 10.5, 29.0], "elements": "O O O O O O Si O O O O O Si Si O O Si O O Si O O Si Si O O O Si O Si Si O O O O O Si O O O Si O O Si Si Si O Si Si Si Si Si O O Si Si O O O O O Si O O Si O O O O O O O Hf O Hf Hf O Hf Hf Hf O Hf O O O O O O O Hf Hf O Hf Hf O O O O Hf O O O Hf O O O O Hf O O O O O Hf O O O Hf Hf Hf O Hf O O O Hf Hf O O O O O O O O O O Hf Hf O O O Hf O O Rb Rb O O O Rb Ga Rb O Rb Ga O Rb", "tags": "11011101000011110100001111110101011001101010001011111001111110011000000121112121222212212121211121221121211211122111211112222122112212222121112211111111111111", "positions_angstrom": [[9.843, 5.035, 10.684], [2.196, 1.03, 12.592], [5.738, 10.232, 6.164], [6.338, 3.764, 13.488], [0.162, 7.226, 11.998], [4.674, 1.094, 13.367], [6.43, 6.566, 7.392], [8.474, 9.782, 13.808], [1.25, 0.537, 7.277], [0.655, 1.933, 5.157], [3.642, 8.702, 6.602], [6.142, 5.999, 8.914], [6.946, 6.01, 17.006], [4.851, 6.399, 9.858], [10.05, 1.327, 8.982], [6.485, 4.198, 10.682], [0.728, 7.141, 7.793], [4.96, 2.546, 9.04], [9.621, 7.134, 5.246], [8.644, 1.46, 8.131], [10.139, 5.967, 7.551], [3.02, 0.403, 5.484], [3.275, 4.667, 11.526], [9.794, 10.168, 14.565], [8.408, 3.078, 11.947], [3.956, 0.698, 10.722], [0.008, 1.115, 13.958], [0.464, 4.449, 14.506], [0.461, 9.756, 5.051], [6.808, 3.329, 12.085], [0.999, 1.764, 8.314], [4.007, 5.058, 10.132], [2.16, 6.698, 7.141], [0.821, 7.084, 9.45], [3.507, 3.092, 11.784], [4.944, 6.432, 6.678], [1.363, 0.512, 5.661], [7.633, 2.463, 8.911], [6.323, 1.917, 11.246], [7.773, 0.113, 7.905], [3.834, 1.406, 9.268], [8.379, 9.39, 5.735], [8.45, 6.142, 16.55], [7.14, 9.61, 6.792], [4.124, 10.233, 6.542], [3.674, 7.267, 7.313], [5.224, 7.737, 13.798], [10.28, 2.947, 6.142], [0.529, 6.175, 10.829], [1.021, 2.016, 13.075], [3.74, 1.503, 12.186], [6.35, 2.794, 9.842], [9.902, 4.665, 13.279], [0.056, 8.493, 7.198], [9.87, 8.713, 5.745], [4.218, 7.126, 12.772], [1.554, 3.306, 13.939], [1.766, 5.214, 11.271], [2.74, 7.858, 12.855], [1.706, 1.136, 16.575], [0.362, 2.69, 11.744], [9.252, 5.818, 6.194], [8.962, 2.128, 6.68], [4.997, 7.238, 11.239], [9.761, 3.89, 11.855], [9.746, 4.379, 5.55], [3.961, 7.389, 8.908], [6.796, 8.162, 7.455], [7.65, 5.815, 6.6], [4.055, 0.388, 8.035], [0.745, 3.134, 7.457], [2.277, 1.935, 9.253], [5.251, 6.696, 22.418], [0.459, 8.993, 14.492], [5.331, 0.516, 18.754], [9.088, 5.736, 18.557], [5.25, 2.812, 23.892], [7.004, 8.382, 19.769], [3.5, 4.108, 23.522], [1.98, 0.48, 18.414], [1.751, 2.812, 23.894], [7.002, 9.359, 23.519], [0.001, 0.329, 22.133], [7.0, 2.858, 21.937], [8.737, 9.486, 20.002], [5.253, 8.064, 23.89], [5.25, 0.004, 23.944], [6.948, 1.877, 18.271], [3.499, 2.857, 21.937], [1.768, 5.76, 18.777], [3.501, 9.358, 23.519], [7.101, 4.833, 18.257], [6.998, 4.108, 23.522], [0.01, 3.102, 19.799], [5.302, 9.524, 20.147], [1.759, 4.269, 20.188], [3.501, 0.33, 22.13], [0.173, 4.576, 18.296], [8.749, 6.694, 22.42], [0.004, 8.108, 21.933], [10.076, 2.051, 18.122], [8.74, 1.68, 20.252], [0.001, 9.356, 23.521], [1.711, 1.733, 20.091], [3.502, 5.58, 22.132], [8.809, 4.238, 20.002], [5.316, 1.742, 20.344], [1.75, 6.694, 22.417], [1.107, 5.921, 14.733], [8.671, 6.961, 20.156], [3.667, 9.808, 18.198], [8.751, 8.063, 23.89], [8.75, 0.005, 23.949], [7.043, 3.189, 19.792], [6.991, 9.869, 18.234], [3.351, 4.53, 18.233], [0.002, 2.856, 21.94], [8.756, 0.465, 18.532], [0.076, 8.519, 19.824], [3.482, 3.126, 19.817], [0.149, 7.107, 18.373], [5.252, 1.445, 22.419], [3.502, 8.107, 21.935], [1.75, 5.254, 23.945], [5.25, 5.254, 23.946], [4.961, 5.749, 18.593], [1.751, 1.444, 22.421], [8.752, 2.813, 23.894], [5.486, 5.677, 16.502], [3.393, 7.057, 18.338], [8.747, 5.254, 23.948], [6.999, 5.58, 22.132], [1.781, 6.998, 20.351], [7.004, 8.108, 21.934], [1.75, 8.062, 23.888], [7.003, 0.332, 22.131], [1.752, 0.003, 23.947], [3.545, 8.426, 19.836], [10.5, 4.108, 23.523], [1.867, 9.505, 20.037], [5.231, 6.966, 20.262], [5.238, 4.226, 19.941], [8.753, 1.445, 22.422], [10.498, 5.58, 22.134], [3.873, 5.495, 12.786], [3.373, 9.676, 15.013], [4.087, 3.777, 15.094], [9.42, 0.41, 16.067], [10.284, 3.633, 15.722], [3.724, 1.804, 18.342], [6.404, 9.734, 12.04], [0.091, 1.911, 16.28], [7.855, 6.821, 13.69], [6.629, 7.232, 18.096], [1.189, 9.625, 10.817], [1.082, 7.449, 13.624], [0.085, 10.008, 18.405], [6.987, 1.49, 14.941]]}, "structure_after_r2SCAN": {"cell_angstrom": [10.5, 10.5, 29.0], "elements": "O O O O O O Si O O O O O Si Si O O Si O O Si O O Si Si O O O Si O Si Si O O O O O Si O O O Si O O Si Si Si O Si Si Si Si Si O O Si Si O O O O O Si O O Si O O O O O O O Hf O Hf Hf O Hf Hf Hf O Hf O O O O O O O Hf Hf O Hf Hf O O O O Hf O O O Hf O O O O Hf O O O O O Hf O O O Hf Hf Hf O Hf O O O Hf Hf O O O O O O O O O O Hf Hf O O O Hf O O Rb Rb O O O Rb Ga Rb O Rb Ga O Rb", "tags": "11011101000011110100001111110101011001101010001011111001111110011000000121112121222212212121211121221121211211122111211112222122112212222121112211111111111111", "positions_angstrom": [[10.004, 4.989, 10.743], [2.466, 0.984, 12.553], [5.738, 10.232, 6.164], [6.615, 3.847, 13.423], [0.37, 7.21, 12.033], [4.956, 1.121, 13.32], [6.43, 6.566, 7.392], [8.774, 9.85, 14.047], [1.25, 0.537, 7.277], [0.655, 1.933, 5.157], [3.642, 8.702, 6.602], [6.142, 5.999, 8.914], [7.881, 5.888, 16.913], [4.885, 6.424, 9.855], [10.05, 1.333, 8.976], [6.63, 4.224, 10.643], [0.728, 7.141, 7.793], [4.988, 2.603, 9.011], [9.621, 7.134, 5.246], [8.644, 1.46, 8.131], [10.139, 5.967, 7.551], [3.02, 0.403, 5.484], [3.43, 4.651, 11.55], [10.179, 10.144, 14.675], [8.588, 3.0, 11.871], [4.123, 0.717, 10.666], [0.352, 1.092, 14.008], [0.774, 4.381, 14.487], [0.461, 9.756, 5.051], [6.999, 3.335, 12.019], [0.999, 1.764, 8.314], [4.09, 5.064, 10.13], [2.16, 6.698, 7.141], [0.875, 7.039, 9.45], [3.705, 3.078, 11.74], [4.944, 6.432, 6.678], [1.363, 0.512, 5.661], [7.641, 2.495, 8.852], [6.422, 1.952, 11.2], [7.773, 0.113, 7.905], [3.88, 1.443, 9.243], [8.379, 9.39, 5.735], [9.363, 6.077, 16.407], [7.14, 9.61, 6.792], [4.124, 10.233, 6.542], [3.674, 7.267, 7.313], [5.512, 7.659, 13.76], [10.28, 2.947, 6.142], [0.672, 6.144, 10.863], [1.303, 1.969, 13.042], [3.994, 1.501, 12.157], [6.388, 2.836, 9.808], [10.098, 4.507, 13.341], [0.056, 8.493, 7.198], [9.87, 8.713, 5.745], [4.45, 7.09, 12.773], [1.874, 3.281, 13.855], [1.915, 5.193, 11.325], [2.989, 7.835, 12.888], [2.479, 1.146, 16.464], [0.562, 2.614, 11.741], [9.252, 5.818, 6.194], [8.962, 2.128, 6.68], [5.091, 7.278, 11.204], [9.954, 3.804, 11.876], [9.746, 4.379, 5.55], [3.961, 7.389, 8.908], [6.796, 8.162, 7.455], [7.65, 5.815, 6.6], [4.055, 0.388, 8.035], [0.745, 3.134, 7.457], [2.304, 1.923, 9.235], [6.164, 6.712, 22.316], [0.798, 8.954, 14.52], [6.213, 0.49, 18.646], [10.01, 5.724, 18.452], [6.163, 2.828, 23.789], [7.897, 8.355, 19.667], [4.413, 4.124, 23.419], [2.838, 0.49, 18.332], [2.664, 2.829, 23.791], [7.915, 9.375, 23.416], [0.914, 0.346, 22.03], [7.913, 2.875, 21.834], [9.628, 9.472, 19.91], [6.166, 8.081, 23.787], [6.163, 0.021, 23.841], [7.848, 1.834, 18.17], [4.412, 2.874, 21.834], [2.677, 5.745, 18.7], [4.414, 9.375, 23.416], [8.069, 4.7, 18.103], [7.911, 4.124, 23.419], [0.92, 3.115, 19.725], [6.184, 9.52, 20.044], [2.682, 4.28, 20.108], [4.414, 0.347, 22.027], [1.1, 4.555, 18.189], [9.662, 6.711, 22.317], [0.917, 8.125, 21.83], [11.0, 2.006, 18.105], [9.62, 1.698, 20.166], [0.914, 9.372, 23.418], [2.629, 1.742, 20.0], [4.415, 5.597, 22.03], [9.728, 4.258, 19.909], [6.21, 1.742, 20.224], [2.663, 6.711, 22.314], [1.414, 5.849, 14.655], [9.602, 6.962, 20.05], [4.524, 9.804, 18.091], [9.664, 8.08, 23.788], [9.663, 0.021, 23.846], [7.972, 3.162, 19.686], [7.86, 9.806, 18.152], [4.251, 4.516, 18.129], [0.914, 2.872, 21.837], [9.623, 0.42, 18.436], [0.971, 8.504, 19.723], [4.405, 3.117, 19.707], [1.067, 7.091, 18.268], [6.165, 1.461, 22.316], [4.415, 8.124, 21.832], [2.663, 5.27, 23.842], [6.163, 5.271, 23.843], [5.862, 5.743, 18.484], [2.664, 1.461, 22.318], [9.665, 2.83, 23.791], [6.419, 5.586, 16.386], [4.302, 7.042, 18.233], [9.66, 5.27, 23.845], [7.912, 5.597, 22.029], [2.695, 7.016, 20.248], [7.917, 8.125, 21.831], [2.663, 8.079, 23.786], [7.916, 0.349, 22.028], [2.664, 0.02, 23.844], [4.431, 8.432, 19.728], [11.413, 4.125, 23.42], [2.761, 9.522, 19.942], [6.139, 6.968, 20.144], [6.164, 4.228, 19.811], [9.666, 1.462, 22.32], [11.411, 5.597, 22.031], [4.093, 5.464, 12.78], [3.896, 9.628, 15.026], [4.493, 3.748, 15.14], [10.053, 0.381, 16.207], [10.708, 3.512, 15.728], [4.606, 1.796, 18.22], [6.785, 9.813, 12.215], [0.826, 1.856, 16.254], [8.087, 6.779, 13.709], [7.597, 7.115, 18.018], [1.867, 9.398, 10.795], [1.342, 7.416, 13.642], [0.984, 9.97, 18.308], [7.936, 2.094, 15.092]]}, "run_times": ["melt and quench of 2 cells with the learned potential PET-MAD, 64 runs (158 atoms): 2,617 to 5,335 s each on 4 vCPUs (AMD EPYC, Intel Xeon).", "r²SCAN relaxation, 125 runs (158 atoms): 124 to 1,173 s each on 16 vCPUs (AMD EPYC, Intel Xeon).", "HSE06 single point, 4 runs (158 atoms): 615 to 832 s each on 16 vCPUs (Intel Xeon)."]}